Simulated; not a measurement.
{"series": "Grain boundaries in Pd (fcc): the misorientation of the (310) twin, on other planes through [001]", "what_changes": "the plane's inclination to (310)", "about": "These values are gathered from the members' own records, and the series may have further members that aren't given here. A pair of members is compared in the methods that have both. The methods disagree on it if two put it in opposite orders, each by more than any stated margin, and it's otherwise too close to tell if one is within that margin. Signs are counted likewise. A percentage is null where the mean size is within the margin. Agreement between methods doesn't show that they're right.", "quantities": [{"quantity": "the boundary's energy, in J/m²", "methods_and_checks": ["DFT at 0 K in the DFT code, on the lowest form that a search with potentials found, but for any that was set aside. The parted faces keep the boundary's repeat, with no larger reconstruction, and may keep part of the boundary. This sort missed its lab check, of clean boundaries in metals. The median of three of our higher-energy boundaries stood for a polycrystal. The energies were measured hot, and ours are at 0 K. Works of separation are unchecked."], "members": [{"member": "0.0°, Σ5 (310)[001] symmetric tilt boundary"}, {"member": "18.4°, Σ5 (430)/(100)[001] asymmetric tilt boundary"}, {"member": "45.0°, Σ5 (210)[001] symmetric tilt boundary"}]}, {"quantity": "the work of separation, in J/m²", "methods_and_checks": ["DFT at 0 K in the DFT code, on the lowest form that a search with potentials found, but for any that was set aside. The parted faces keep the boundary's repeat, with no larger reconstruction, and may keep part of the boundary. This sort missed its lab check, of clean boundaries in metals. The median of three of our higher-energy boundaries stood for a polycrystal. The energies were measured hot, and ours are at 0 K. Works of separation are unchecked."], "members": [{"member": "0.0°, Σ5 (310)[001] symmetric tilt boundary"}, {"member": "18.4°, Σ5 (430)/(100)[001] asymmetric tilt boundary"}, {"member": "45.0°, Σ5 (210)[001] symmetric tilt boundary"}]}, {"quantity": "the excess volume, in Å³/Å²", "methods_and_checks": ["DFT at 0 K in the DFT code, on the lowest form that a search with potentials found, but for any that was set aside. The parted faces keep the boundary's repeat, with no larger reconstruction, and may keep part of the boundary. This sort missed its lab check, of clean boundaries in metals. The median of three of our higher-energy boundaries stood for a polycrystal. The energies were measured hot, and ours are at 0 K. Works of separation are unchecked."], "members": [{"member": "0.0°, Σ5 (310)[001] symmetric tilt boundary"}, {"member": "18.4°, Σ5 (430)/(100)[001] asymmetric tilt boundary"}, {"member": "45.0°, Σ5 (210)[001] symmetric tilt boundary"}]}]}